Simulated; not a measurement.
{"formula": "Te2Se", "space_group": "P6_3mc", "property": "lattice thermal conductivity", "of": {"temperature_K": 600}, "method": {"name": "the phonons' Boltzmann equation with three-phonon, four-phonon and isotope scattering, and wave-like tunnelling between branches, on forces from r²SCAN+rVV10", "program": "The DFT code, phono3py 4.13 and FourPhonon 1.3, with our own scripts for the force constants", "known_error": "In our tests near 300 K, some in PBEsol, crystals that were too anharmonic for this method or had imaginary modes came out at 0.3 to 4 times the measured value."}, "notes": ["Te and Se are ordered here on sites with like surroundings, over which a real sample may mix them at random. The conductivity is the ordered model's. Scattering by disorder is left out, so the disordered alloy's may be several times lower, above all where it mixes unlike masses.", "An element's sites are numbered in the order in which the structure lists them.", "Wavevectors q are in the reciprocal axes of the conventional cell.", "The values leave out spin–orbit coupling.", "The remaining notes are on the crystal's structure and ground state.", "Without spin–orbit coupling, a narrow gap in r²SCAN+rVV10 of a compound of Sb, Te, Hg or Tl can be too wide as well as too narrow.", "With spin–orbit coupling a gap in r²SCAN+rVV10 is usually too narrow, so it needn't be nearer the real one than the gap without."], "caution": "Some of these results are doubtful; see the notes after them.", "structure": {"cell": {"a": 4.07, "c": 12.738}, "sites": [["Te", "2a", 0, 0, 0], ["Te", "2b", "1/3", "2/3", 0.1472], ["Se", "2b", "1/3", "2/3", 0.7738]], "relaxed_in": "r²SCAN+rVV10", "starting_structure": "a calculated one from the Open Quantum Materials Database"}, "values": {"conductivity_W_per_m_K": null}, "ground_state": {"method": "r²SCAN+rVV10", "program": "dft", "energy_above_hull_meV_per_atom": 56, "magnetic_order": "none"}, "notes_on_the_results": {"notes": ["The conductivity isn't settled, since at 600 K the calculated widths of its phonons are on average 13.4% of their frequencies, and we trust this perturbation theory only up to 8%. The fitted force constants give no imaginary phonon.", "Much of the heat would pass by tunnelling between modes, which this method overestimates in a crystal of weakly bound layers, chains or molecules. The solution itself came to 1.00 W/(m K), as a mean over directions. That and the figures below may be far off, and count as no values. In our tests, crystals that were too anharmonic mostly came out at 0.4 to 0.9 times their measured conductivities, but CuI at 4 times. The force constants were fitted to the forces in 124 randomly displaced supercells, with Born charges found by perturbation theory with r²SCAN.", "By direction, the solution came to 1.30 W/(m K) in the plane of a and b, and 0.40 along c. The lowest isn't settled, since much of it is tunnelling between modes, which this method overestimates across weakly bound layers or chains.", "The heat capacity is 1.35 MJ/(m³ K). In displacements as large as classical thermal motion's, the cubic forces are 26% of the harmonic ones. The strongest bonds set that figure, which says little of a loosely held atom. Over all the modes, most of which carry little heat, the phonons' widths are on average 13.4% of their frequencies. Four-phonon collisions make 17% of the scattering of those that carry the heat.", "Half of the heat is carried by phonons below 33 cm⁻¹, and nine tenths below 101, in a spectrum that reaches 202. Half is carried by free paths of over 8.3 nm, in modes that hold 2.7% of the heat capacity. Half is carried by phonons that are faster than 1.6 km/s, and half by those that live longer than 4.9 ps. These medians follow whichever modes still carry the heat, so more scattering can raise them.", "By frequency, in steps of 20 cm⁻¹ from zero, the shares of the heat are 27, 34, 21, 5, 3, 3 and 3%, with 4% above 140. By branch, counted from the lowest at each wavevector, the first 6 carry 20, 21, 16, 8, 13 and 8%, and the other 12 together 15%.", "These are the 8 modes with the largest shares of the heat on this mesh of 1,805 wavevectors, each with its number of equivalent wavevectors, its frequency, speed and lifetime, and their joint share: branch 3 at q = (1/19, 0, 1/5), ×12, 20 cm⁻¹, 2.8 km/s, 14 ps, 3.3%; branch 3 at q = (1/19, 0, 0), ×6, 17 cm⁻¹, 3.2 km/s, 19 ps, 3.1%; branch 2 at q = (1/19, 0, 0), ×6, 9 cm⁻¹, 1.7 km/s, 57 ps, 2.7%; branch 2 at q = (1/19, 0, 1/5), ×12, 11 cm⁻¹, 1.6 km/s, 30 ps, 2.3%; branch 1 at q = (1/19, 0, 1/5), ×12, 10 cm⁻¹, 1.5 km/s, 31 ps, 2.1%; branch 3 at q = (0, 0, 1/5), ×2, 12 cm⁻¹, 2.2 km/s, 50 ps, 1.6%; branch 1 at q = (1/19, 0, 0), ×6, 6 cm⁻¹, 1.6 km/s, 29 ps, 1.4%; branch 4 at q = (1/19, 1/19, 1/5), ×12, 30 cm⁻¹, 2.7 km/s, 6.4 ps, 1.2%. The modes nearest Γ also stand for the longer waves that the mesh misses, so their shares, and those of the lowest frequencies, depend on the mesh. The four-phonon rates are sampled at random, so the lifetime and share of a mode that is scattered mostly that way can be far off.", "It would be 20% higher without four-phonon scattering, the same with one isotope of each element, and 3% lower by relaxation times, which treat every collision as resisting the flow. Tunnelling between modes gives 20% of it, or 0.20 W/(m K), which is left out of the shares of the heat above. Our own correction for the longest sound waves, which phono3py's mesh samples poorly, gives 6% of the conductivity. In grains of 100 nm, whose walls scatter every phonon, it is 0.89 W/(m K), or 89% as much. Of the heat in those grains, tunnelling aside, half is carried below 36 cm⁻¹ and nine tenths below 105, and the lowest three branches carry 52%. Tunnelling isn't calculated again for the mean values without four-phonon scattering, with one isotope of each element and in grains, but is held at 0.20 W/(m K).", "By the fitted force constants, the lowest optical mode at Γ is 20 cm⁻¹, moving the atoms mostly perpendicular to c, with 83% of its kinetic energy on Te (50% on Te2 and 34% on Te1) and 17% on Se; and the lowest mode of the waves that double the cell, at A, is 14 cm⁻¹, moving the atoms mostly perpendicular to c, with 81% of its kinetic energy on Te (45% on Te2 and 36% on Te1) and 19% on Se. Under 40 cm⁻¹ the fit can be off by tens of cm⁻¹, and can hide a weak instability.", "At 600 K its phonons are strongly damped. Heat then also shifts their frequencies, which is left out, and can change the value by a third or more.", "A separate calculation of its harmonic spectrum, by frozen waves, found no imaginary mode at its own wavevectors.", "The remaining notes are on the crystal's structure and ground state.", "The crystal's relaxation began in space group Cmc2_1 with 6 atoms in the primitive cell, and ended within 0.03 Å of the higher symmetry of space group P6_3mc.", "The crystal lies 56 meV per atom above another structure of this formula, one from our own calculations in space group C2, whose strongest bonds, judged by their lengths, form chains."]}, "run_times": {"this_property": ["Drawing of randomly displaced supercells: 1 s on 4 vCPUs (AMD EPYC).", "r²SCAN+rVV10 single point, 126 runs: from 11 s (30 atoms, 8 k-points) to 35 s (30 atoms, 24 k-points) on 16 vCPUs (AMD EPYC), summing to 45 min.", "r²SCAN+rVV10 single point, 2 runs (18 atoms, 18 k-points): 21 to 22 s each on 4 vCPUs (AMD EPYC).", "r²SCAN DFPT permittivity and Born charges with their ground state (6 atoms, 243 k-points, 784-point k-mesh for the density and further k-points of its own for the field's response): 88 s on 16 vCPUs (AMD EPYC).", "phono3py and FourPhonon, phonon Boltzmann transport with three-phonon scattering and randomly sampled four-phonon processes, after a fit of force constants to given forces (6 atoms, 1,805 three-phonon q-points): 2.6 min on 16 vCPUs (Intel Xeon).", "Together these used 13 vCPU-hours."]}}